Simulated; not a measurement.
{"formula": "Ti5Ge3", "space_group": "P6_3/mcm", "property": "relaxed structure and ground state", "method": {"name": "LDA", "program": "dft", "in_general": "The crystal is relaxed with density functional theory in a plane-wave PAW code, using LDA, the local density approximation, with spin. DFT starts from a learned potential's guess (PET-MAD or PET-OMat) where that lies near the starting structure, and from the starting structure too where the guess goes far. A few collinear magnetic orders are tried wherever a moment survives, and the relaxation keeps the starting symmetry unless such an order lowers it. All this is at 0 K, for perfectly ordered crystals, without zero-point energy, spin–orbit coupling, a Hubbard U or long-range dispersion forces.", "caveats": ["Its PAW files were made for PBE, and in tests two programs' LDA formation energies typically differed by 0.01 eV per atom, and by 0.02 in oxides."]}, "values": {"volume_Å3_per_atom": 15.22, "density_g_per_cm3": 6.24, "formation_energy_eV_per_atom": -0.776, "band_gap_eV": 0.0, "magnetic_order": "none"}, "structure": {"cell": {"a": 7.431, "c": 5.091}, "sites": [["Ti", "4d", "1/3", "2/3", 0], ["Ti", "6g", 0.2502, 0, 0.25], ["Ge", "6g", 0.6105, 0, 0.25]], "relaxed_in": "LDA", "starting_structure": "a measured one from the Crystallography Open Database", "before_relaxation": {"space_group": "P6_3/mcm", "cell": {"a": 7.537, "c": 5.223}, "sites": [["Ti", "4d", "1/3", "2/3", 0], ["Ti", "6g", 0.23, 0, 0.25], ["Ge", "6g", 0.6, 0, 0.25]]}}, "measured": ["Measured at an unlisted temperature: a = 7.537 Å and c = 5.223 Å (Journal of Metals 3, 772, 1951; COD 1539020). The relaxed volume is 5.2% smaller. In the measured cell, the relaxed fractional coordinates put every atom within 0.16 Å of its measured place."], "notes_on_the_results": {"notes": ["Relaxed Ti₅Ge₃: space group P6_3/mcm, 16 atoms in the primitive cell, 15.22 Å³ per atom, 6.24 g/cm³", "Neighbours: Ti1 has 8 Ti (2 at 2.55 and 6 at 3.11 Å) and 6 Ge at 2.63 Å. Ti2 has 5 Ge (2 at 2.54, 1 at 2.68 and 2 at 2.75 Å) and 10 Ti (4 at 3.11, 4 at 3.15 and 2 at 3.22 Å). Ge has 9 Ti at 2.54 to 2.75 Å and 2 Ge at 3.03 Å.", "Formation energy: −0.776 eV per atom, from ω-Ti (space group P6/mmm; LDA puts this form 24 meV per atom lower than hcp Ti) and Ge (space group Fd-3m).", "Magnetism: no moments. No lower state came from starting with parallel spins.", "Band gap (LDA): none, so it is a metal. The density of states at the Fermi level, averaged over about 0.1 eV, is 0.57 per eV per atom."]}, "run_times": {"this_calculation": ["LDA single point, 5 runs (16 atoms): from 6 s (175 k-points, light settings) to 13 s (490 k-points) on 4 vCPUs (AMD EPYC), summing to 48 s.", "LDA relaxation (16 atoms, 175 k-points, 5 steps): 25 s on 4 vCPUs (AMD EPYC).", "LDA single point with band energies (16 atoms, 216 k-points, bands at 104 k-points): 7 s on 16 vCPUs (AMD EPYC).", "Together these used 6.7 vCPU-minutes."]}}